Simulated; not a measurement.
{"formula": "RbSrPdF6", "space_group": "Imma", "property": "a calculation that gave no result", "of": {"calculation": "magnetocrystalline anisotropy", "settings": {"functional": "r2SCAN", "self-consistent": false}}, "method": {"name": "magnetocrystalline anisotropy, for the crystal as relaxed in r²SCAN", "program": "dft"}, "notes": ["The remaining notes are on the crystal's structure and ground state.", "r²SCAN can choose the wrong magnetic order, or give one to a crystal that really has none."], "caution": "The crystal's structure or ground state is in some doubt; see the notes after the results.", "structure": {"cell": {"a": 7.824, "b": 7.9, "c": 10.153}, "sites": [["Rb", "4e", 0, 0.25, 0.657], ["Sr", "4c", 0.25, 0.25, 0.25], ["Pd", "4a", 0, 0, 0], ["F", "4e", 0, 0.25, 0.0843], ["F", "4e", 0, 0.25, 0.3807], ["F", "16j", 0.1764, 0.0351, 0.8661]], "relaxed_in": "r²SCAN", "starting_structure": "a calculated one from the Alexandria database"}, "ground_state": {"method": "r²SCAN", "program": "dft", "energy_above_hull_meV_per_atom": 46, "magnetic_order": "antiferromagnetic"}, "notes_on_the_results": {"notes": ["The anisotropy is not settled, since the spins' response to spin–orbit coupling could not be solved in second variation. Self-consistent runs, which don't need that response, weren't made.", "The remaining notes are on the crystal's structure and ground state.", "Without a U, the gap in r²SCAN of a compound with moments on an open d shell can be several times too narrow."]}, "run_times": {"this_calculation": ["r²SCAN single point with force-theorem magnetic anisotropy, stopped by an error (18 atoms, 3×3×3 k-mesh, spin-polarised): 28 s on 16 vCPUs (Intel Xeon).", "r²SCAN single point (18 atoms, 3×3×3 k-mesh, spin-polarised): 45 s on 4 vCPUs (Intel Xeon).", "pymatgen, Ewald sums of magnetic dipoles: 1 s on 4 vCPUs (AMD EPYC).", "Together these used 11 vCPU-minutes."]}}